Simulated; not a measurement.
{"formula": "Mg4ZnSe5", "space_group": "R3m", "property": "surface energy and band edges", "of": {"face": "(1 0 -1 1)", "terminations": ["Mg, with Se at 0.18 Å and Zn at 0.72 Å beneath it as cut", "Se, with Mg at 0.18 Å, Se at 0.73 Å, Mg at 0.91 Å, Se at 1.44 Å, Mg at 1.62 Å, Se at 2.16 Å and Zn at 2.34 Å beneath it as cut"]}, "method": {"name": "r²SCAN+rVV10 on a slab", "program": "dft"}, "notes": ["The cut breaks 7.1 Mg–Se (2.55 Å) and 2.8 Zn–Se (2.51 Å) bonds per nm², for the two new faces together.", "The slab's two sides differ, so its energy and stress are their means, and any pair of numbers is in the order of the terminations.", "The slab is bare and stoichiometric. A learned potential (PET-OMat) chose its cut.", "The remaining notes are on the crystal's structure and ground state.", "The gap in r²SCAN+rVV10 is typically 20 to 30% too narrow, by our tests."], "caution": "Some of these results are doubtful; see the notes after them.", "structure": {"cell": {"a": 4.146, "c": 50.966}, "sites": [["Mg", "3a", 0, 0, 0], ["Mg", "3a", 0, 0, 0.1979], ["Mg", "3a", 0, 0, 0.4011], ["Mg", "3a", 0, 0, 0.5989], ["Zn", "3a", 0, 0, 0.7994], ["Se", "3a", 0, 0, 0.1475], ["Se", "3a", 0, 0, 0.3508], ["Se", "3a", 0, 0, 0.5486], ["Se", "3a", 0, 0, 0.7514], ["Se", "3a", 0, 0, 0.9497]], "relaxed_in": "r²SCAN+rVV10", "starting_structure": "a calculated one from the Alexandria database", "slab": {"atoms": 50, "thickness_A": 17.9, "surface_cell": {"a": 4.15, "b": 17.16, "gamma": 96.9}}}, "values": {"mean_surface_energy_J_per_m2": null, "ionisation_energy_eV": null, "electron_affinity_eV": null}, "ground_state": {"method": "r²SCAN+rVV10", "program": "dft", "energy_above_hull_meV_per_atom": 30, "magnetic_order": "none"}, "notes_on_the_results": {"notes": ["As cut, the slab has an electric field inside, from a polar cut or from charge that passes between its sides, and it wasn't relaxed. Another termination of this face needn't have one. Such a field tilts a slab's levels, and makes its energy depend on its thickness. So its figures are unreliable, and none is given as a value."], "on_the_method": {"known_error": "None applies, since it gives no value."}}, "run_times": {"this_property": ["The learned potential PET-OMat, first guess at the structure, which DFT may not use (10 atoms): 8 s on 4 vCPUs (Intel Xeon).", "The learned potential PET-OMat, screening and relaxations of candidate slabs, 4 runs (at most 128 atoms): from 65 s (1 face) to 3.7 min (14 faces) on 16 vCPUs, summing to 8.9 min.", "r²SCAN+rVV10 relaxation in a fixed cell (50 atoms, 3 k-points, cell with vacuum, 4 steps): 3.8 min on 4 vCPUs (Intel Xeon Platinum 8175M).", "r²SCAN+rVV10 single point, 3 runs: from 10 s (10 atoms, 60 k-points) to 3.4 min (50 atoms, 6 k-points, cell with vacuum) on 4 vCPUs, summing to 4.1 min.", "r²SCAN+rVV10 relaxation in a fixed cell, 3 runs (cell with vacuum, 4 steps): from 27 s (80 atoms, 3 k-points) to 71 s (80 atoms, 4 k-points) on 16 vCPUs (AMD EPYC), summing to 2.4 min.", "r²SCAN+rVV10 single point, 16 runs: from 18 s (50 atoms, 2 k-points, cell with vacuum) to 4.1 min (50 atoms, 56 k-points, cell with vacuum) on 16 vCPUs (AMD EPYC), summing to 23 min.", "r²SCAN+rVV10 single point, 2 runs (10 atoms, 70 k-points): 20 to 22 s each on 4 vCPUs (AMD EPYC).", "r²SCAN+rVV10 single point with band energies, 2 runs (80 atoms, cell with vacuum): 2.8 min (6 k-points, bands at 17 k-points) and 3.1 min (5 k-points, bands at 15 k-points) on 16 vCPUs (AMD EPYC).", "r²SCAN+rVV10 single point with band energies, 2 runs (10 atoms, bands at 1 k-point): 8 s (25 k-points) and 9 s (49 k-points) on 4 vCPUs (AMD EPYC).", "HSE06 single point (10 atoms, 49 k-points): 16 s on 16 vCPUs (AMD EPYC).", "HSE06 single point, 2 runs (50 atoms, cell with vacuum): 85 s (2 k-points) and 2.3 min (3 k-points) on 16 vCPUs (AMD EPYC).", "Together these used 12 vCPU-hours.", "These runs were for 6 cuts of its faces together."]}}